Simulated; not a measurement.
{"formula": "LiHgN", "space_group": "F-43m", "property": "band gap", "method": {"name": "HSE06, without phonons or spin–orbit coupling, but for the values that name the coupling", "program": "dft", "known_error": "In our tests HSE06 closed several narrow gaps, of up to 0.3 eV, and an optical one of 0.75 eV. A zero can also be false where the real crystal has a lower symmetry."}, "notes": ["The calculation keeps the crystal's symmetry, so it could miss a gap that needs orbitals or charges to order, or atoms to pair.", "The change that spin–orbit coupling makes to the gap is from HSE06 made self-consistent with it.", "A gap that the coupling opens usually lies between inverted bands.", "The remaining notes are on the crystal's structure and ground state.", "The ground state's two gaps alone don't show whether spin–orbit coupling has inverted the bands."], "caution": "The crystal's structure or ground state is in some doubt; see the notes after the results.", "values": {"band_gap_eV": 0.0, "band_gap_with_spin_orbit_eV": 0.13}, "structure": {"cell": {"a": 5.449}, "sites": [["Li", "4a", 0, 0, 0], ["Hg", "4b", 0.5, 0.5, 0.5], ["N", "4c", 0.25, 0.25, 0.25]], "relaxed_in": "r²SCAN", "starting_structure": "a guess, made by putting other elements into a known structure and scaling its cell"}, "ground_state": {"method": "r²SCAN", "program": "dft", "energy_above_hull_meV_per_atom": 615, "band_gap_eV": 0.0, "band_gap_with_spin_orbit_eV": 0.12, "magnetic_order": "none"}, "notes_on_the_results": {"notes": ["The bands touch, cross or nearly do, so any gap is under 0.05 eV.", "The band edges aren't followed once the gap has closed, so how far the bands overlap or have crossed is unknown.", "The remaining notes are on the crystal's structure and ground state.", "The ground state's bands, in r²SCAN, touch or overlap only slightly, and that functional can close a real gap."]}, "run_times": {"this_property": ["HSE06 single point (3 atoms, 7×7×7 k-mesh): 4 s on 16 vCPUs (AMD EPYC).", "HSE06+SOC single point with band energies, 4 runs (3 atoms, 7×7×7 k-mesh): from 47 s (bands at 11 k-points) to 58 s (bands at 10 k-points) on 16 vCPUs (Intel Xeon), summing to 3.5 min.", "Together these used 56 vCPU-minutes."]}}